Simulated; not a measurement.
{"formula": "Sn3As", "space_group": "Pmm2", "property": "optical response and colour of a metal", "method": {"name": "r²SCAN+rVV10", "program": "dft", "known_error": "In our tests on 21 metals, its reflectance near 633 nm missed the measured one by 4 percentage points in the median, but by 19 to 28 in copper, TiN and AuAl₂, and in an earlier test by 38 in VN."}, "notes": ["The spectrum is that of independent particles, without local fields or spin–orbit coupling. The free electrons' damping isn't calculated, but taken as 0.1 eV. The transitions between bands are smeared by 0.1 eV, and their lifetimes, which would smooth peaks and dips, are left out.", "A reflectance is a flat surface's at normal incidence, and the colour is that of its mirror reflection in daylight. They and ε are means over polarisations. The film is free-standing and has that mean ε, and the sunlight is AM1.5G. The sphere is far smaller than the wavelength, and a value for a range is a mean over photon energy.", "The lowest plasmon is taken as the first energy at which ε₁ rises through zero with an ε₂ under 2, or under 5 if that zero is sharp. The strongest peak of energy loss can lie far higher. Over 8 eV ε₁ often grazes zero, so the plasmon can be many eV wide, and another zero could have counted. Its energy hasn't been tested against measurement."], "structure": {"cell": {"a": 4.122, "b": 5.76, "c": 4.453}, "sites": [["Sn", "1a", 0, 0, 0], ["Sn", "1b", 0, 0.5, 0.1579], ["Sn", "1c", 0.5, 0, 0.515], ["As", "1d", 0.5, 0.5, 0.5575]], "relaxed_in": "r²SCAN+rVV10", "starting_structure": "a calculated one from the Alexandria database"}, "values": {"unscreened_plasma_energy_of_free_electrons_eV": 6.29, "least_unscreened_plasma_energy_over_polarisations_eV": 5.4, "polarisation_of_plasmon_and_onset": "along b", "lowest_plasmon_eV": 14.69, "interband_onset_eV": null, "reflectance_percent": {"450 nm": 74, "550 nm": 74, "633 nm": 75, "650 nm": 76}, "permittivity_at_633_nm": {"ε1": -23, "ε2": 27}, "interband_ε2": {"0.5 eV": 39, "0.75 eV": 60, "1 eV": 81, "1.25 eV": 67, "1.5 eV": 47, "2 eV": 26, "3 eV": 12, "5 eV": 6.1}, "plasmonic_quality_−ε1/ε2_at_633_nm": 0.85, "colour_CIELAB": {"L*": 89, "a*": 0, "b*": 0, "C*": 0}, "sunlight_absorbed_by_an_opaque_piece_percent": 25, "daylight_through_a_10_nm_film_percent": 14, "width_of_hyperbolic_range_eV": 0.0, "absorption_of_a_small_sphere_in_water_um2_per_um3": {"400 to 700 nm": 8.9, "700 to 1350 nm": 2.2}, "mean_interband_ε2_from_800_to_2500_nm": 63}, "ground_state": {"method": "r²SCAN+rVV10", "program": "dft", "energy_above_hull_meV_per_atom": 84, "magnetic_order": "none"}, "notes_on_the_results": {"notes": ["The free electrons' plasma energy is 6.29 eV (6.5 along a, 6.9 along b and 5.4 along c). The plasmon is given for light polarised along b, where the crystal conducts best. That polarisation's ε₁ first rises through zero at 0.75 eV, but with an ε₂ of 80 that is too damped to count as a plasmon. The lowest zero that is sharp, or has little loss, is the plasmon at 14.69 eV.", "Up to 8 eV, the mean ε₂ of the transitions between bands has local peaks of 84 at 1.0 eV and 6.9 at 5.2 eV. For light polarised along b, the ε₂ of the transitions between bands is already over 1 at 0.3 eV, the lowest energy that is looked at, so no onset is given. A clear window, in which it stays under 1 just above the plasmon, is looked for only where the plasmon lies under 5 eV.", "At 633 nm, by axis, ε is −20 + 26i along a, −34 + 27i along b and −15 + 28i along c. Depending on the polarisation, it reflects 74% along a, 83% along b and 70% along c, a contrast of 13 points.", "Between 0.5 and 5 eV, a small sphere of it in water absorbs with its most prominent peak at 4.48 eV, where its cross-section for each volume is 113 μm² per μm³ and ε is −3.7 + 3.1i for the polarisation that absorbs most. The sphere's plasmon needs ε₁ near −3.5 and a small ε₂.", "From 0.63 eV to 1.09 eV, ε₁ is negative for one polarisation and positive for another. But to count as hyperbolic it has to be larger in size than ε₂ in both, and no such range is 0.05 eV wide. Within that stretch it comes nearest at 0.80 eV, where ε is −37 + 75i along a, 6.6 + 88i along b and 25 + 55i along c."]}, "run_times": {"this_property": ["r²SCAN+rVV10 single point with independent-particle optics (4 atoms, 560 k-points, 280-point k-mesh for the optics, 60 bands, k·p interpolation between the k-points): 76 s on 4 vCPUs (Intel Xeon)."]}}